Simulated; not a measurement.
{"film": "W", "face": "W(110)", "precursor": "WCl5", "co_reactants": ["SiH4"], "about": "A calculated cycle of thermal atomic layer deposition (ALD), in growth on one face of the film itself, so it says nothing of nucleation on another material. Its values are calculated, and use a measurement only where they say so. The precursor and the process may never have been tried, and volatility wasn't calculated. * marks an adsorbed species, (g) a gas and (s) a solid. Formulas show which atoms are joined, and no multiple bonds.", "caveat": "In rev-vdW-DF2's tests of this slab with Cl, CO and an adatom, a finer k-mesh than the energies' moved an energy of adsorption by up to 0.04 eV (2.1%), a wider cell (where the site was the same) by 0.010 eV (0.5%), and more held layers by 0.02 eV (0.8%), where the percentages are of those energies' mean size.", "series": ["Thermal ALD on W(110) with SiH4, in which the metal's precursor changes", "Thermal ALD on W(110) from WCl5, in which the co-reactant changes", "Thermal ALD from WCl5 and SiH4, in which the film or its face changes"], "conditions": "WCl5 at 10 Pa for 2 s, then SiH4 at 100 Pa for 10 s, each followed by 5 s in vacuum.", "method": {"slab": "The slab was cut from the crystal at rev-vdW-DF2's lattice (a = 3.172 Å), and is 6.7 Å thick, with its lowest 50% of atoms held.", "dft": "Plane-wave PAW DFT in our DFT code. Each adsorbed fragment and each step was calculated alone on a slab about 11 to 14 Å wide. Learned potentials proposed poses and paths, and rev-vdW-DF2 gave the structures and the adsorbates' harmonic vibrations. r²SCAN+rVV10, optB88-vdW and RPBE are single points on those. optB88-vdW is close kin to rev-vdW-DF2, so their agreement shows little. RPBE has no dispersion, and can leave a molecule unbound on those structures, which acts as a false barrier to its landing, so its kinetics means little for bulky precursors.", "network": "The steps were listed by rule: the loss of each ligand, the scissions of small fragments, chosen transfers of H and of ligands, and the ways to volatile products. A step outside that list may be faster. A metal complex or silane that any of our cycles doses is taken only in the pose in which it lands, even where a step makes it on the face. Some have a form that is lower by 0.2 to about 2 eV, so such a step can be far too slow.", "rates": "Harmonic transition-state theory, on the adsorbates' own modes less a saddle's lowest, with those under 50 cm⁻¹ raised to that, and ideal gases with their full entropy. There's no tunnelling, and equivalent paths count once. Diffusion and a molecule's landing in its adsorbed state are assumed to have no barrier. An atom joins or leaves a solid, with no barrier, as a bare adatom. On a flat face a lone one usually lies well above the solid, so the last ligand may leave more easily at a real step or island. A metal atom can also do so with one of the face's O, as at a kink, and in a further run with one halogen. Either can give etching, which may or may not be real. Where DFT's layers of a compound film's own elements, or of Al or Zn, gather into islands, atoms also pass straight between those and the solids, which can speed etching as well as growth, though a step's values are a lone adatom's. Other atoms first have to leave theirs.", "simulation": "Our own mean-field rate equations, with 15 sites a nm² and nothing fitted to measurements, ran from the clean face for up to 100 cycles. Residues can go on building up for thousands, so even a growth that isn't marked as still changing may later fall, or stop. By-products never return, one with a metal, Si or B but no C or H leaves no faster than its vapour pressure in that functional allows (where it isn't also a reactant, and the calculated solids and 100 Pa of O2 can make it up; RPBE's is often many powers of ten above the others', and can give false etching), and the face keeps its structure. In a cycle, residues stay on top and block the face, and a solid that their chemical potentials favour is only noted. The precursor was also run by itself, on the steps that all its cycles on this face share, and once more with its metal's carbides, nitrides, oxides and phosphides free to grow and one atomic layer of the film within reach. Any carbon of its own can also become graphite, with no barrier, in a third such run, and in no other. In those three its own O, and its N except on a nitride, are crowded as its other fragments are. No other solid has a surface of its own, so the model can miss the growth of an oxide that ends a real window. The cycles ended sooner only where they repeated exactly, or were very slow to integrate. Any others are marked as still changing if their deposit varied by over 5% plus 0.005 atoms a nm² in the last 30, unless they swing. A swing's mean can depend on the time steps. Si or B that nothing takes up stays adsorbed, so its dose limits itself by assumption. Bare foreign adatoms that are under 1e-20 a site name no solid, unless the face also holds islands of them, or bare carbon chains.", "crowding": "A fragment's binding weakens as in DFT's layers of it, or of one with the same two or more atoms other than H, and steeply beyond the densest, which a small cell can make too sharp for a large ligand. Any other, and NH3, is raised by the layer's spreading pressure times its van der Waals footprint, and if it's volatile by at most its binding. Any attraction in DFT's layers is left out, unless single atoms gather into islands. A gas with a calculated vapour pressure counts as volatile above 1e-4 Pa, a sharp switch that can itself start or stop the growth. Only this cycle's own layers lend their curves, so another cycle on this face may crowd the same fragment differently. A molecule that may lie on top of the layer takes almost no room, so one that evaporates slowly can pile up past a layer. A metal complex's saddle is raised as its reactants are, and any other by the mean of its two sides. There are no hydrogen bonds between unlike species, so NH3 and H2O are hindered too much. In 5678 of our rev-vdW-DF2 calculations of a fragment or a saddle in a layer of another, made after this rule was chosen, the mean rise was 0.52 eV, and 0.80 eV by this rule, whose mean error was 0.50 eV (77% of the rises' mean size). 40% of those layers were of O, CO, Cl or F, and 75% on pure metals. A full layer can jam, since a step's products need their whole size in it, which can give a false lack of growth. Growth can be very sensitive to those sizes: making one residue 7% smaller cut one cycle's a hundredfold, and giving fragments that differ only in H their own sizes, in place of one, moved some onsets by over 200 K, in several functionals alike. The model also assumes that H crowds only H, that bare metal atoms crowd only each other, that a co-reactant's own O, N, halogen, Si, B, Al or Zn species crowd only each other (but for O beside a halide or oxide precursor), and that all the rest crowd each other. In DFT's layers those groups do crowd each other. The assumption stands in for a real layer's defects and for reactions on top of it, so the groups' amounts can add up to more than a real face holds. One further run has a single group."}, "checks_against_measurements": ["This model missed our pass mark against published processes (70% of each outcome right, and temperatures within 50 K, better than guessing their median and 75% in order). So did an earlier version, whose cases guided its changes. It ran at its own doses, on flat faces, and is fitted to no case, but wasn't built blind to any. Growth counted, self-limited or not, at any temperature that the paper tried, unless one foreign solid stayed favoured. The figures are rev-vdW-DF2's. Its new cases are too few for a pass. Of 6 processes that grew the metal, it grew it in 3, but all of those are just old cases with one more dose. In 6 that grew an oxide or a nitride, it grew no metal, but nothing else either. For 7 precursors, its temperatures of decomposition were a mean 219 K from the published ones (42% of the absolute temperature; +162 K with its sign), or 120 K (23%; +40 K) if their carbon can become graphite, against 85 K for guessing their median. Many of the published ones are only upper bounds, and one is disputed. On the old cases, which are no test of the changes, it grew the metal in 19 of the 24 that did (RPBE in 4, and rev-vdW-DF2 in 2 if every adsorbate crowds every other), and wrongly in 3 of the 11 that didn't. It was off by 78 K (16%; +58 K) in 18 lowest reported temperatures of growth, against 47 K for guessing, and by 267 K (50%; +255 K) in 8 of decomposition, or 126 K (24%; +37 K) with graphite, against 86 K. Temperatures outside 50 to 650 °C count as those ends, and without graphite 9 of the 15 precursors didn't decompose below 650 °C. Most of the processes that grew the metal burn the ligands of Ru, Rh or Ir, and none confirms the model's growth from a chloride, or of a silicide or an aluminide.", "The model also missed our pass mark on published processes for Co, Cu, Ni, Pt, W and four nitrides, with no silicide or aluminide among them. They were listed beforehand, but the model was then changed after runs on closely related cycles, and a few weren't calculated. In rev-vdW-DF2 it grew the metal in 13 of 15 that did (7 if every adsorbate crowds every other, and 4 in RPBE), though two of those were only a Cu precursor's own decomposition. The count stayed at 13 until more of nitrogen's steps were added, which made it 14, but that came after these results had been seen, so the gain is no test. It grew the metal in just 2 of 12 more that had been set aside as poorer tests. It grew a conducting nitride in 2 of 10 that did, and only from 450 °C. Of 28 that gave an oxide, another nitride or nothing, it wrongly grew the conductor in 11 (4 with that crowding), and nothing in 14. With O₂ or O₃ as the only co-reactant, all 12 processes of Co, Cu, Ni and W really gave oxides, but it gave the metal in 7. It was off by a mean 122 K (23% of the absolute temperature; +89 K with its sign) in 11 lowest reported temperatures of growth, most of all on the nitrides, against 79 K for guessing their median. In 11 temperatures of decomposition, many only bounds and none on Cu or Ni, it was off by 264 K (51%; +264 K), or 135 K (26%; +84 K) with graphite, against 66 K. Those figures count as 650 °C the 2 that didn't grow below that, and the 7 that didn't decompose (1 with graphite).", "Against the tabulated enthalpies of 26 whole reactions of 12 precursors (halides, carbonyls and RuO₄), for each molecule of precursor, the mean absolute error was 1.57 eV (47% of the mean size) in rev-vdW-DF2, 1.59 (47%) in r²SCAN+rVV10, 1.94 (57%) in optB88-vdW and 1.76 (52%) in RPBE. Every one was too far uphill in every method, so the methods' spread doesn't show this error. VASP repeated three of them in all but RPBE, and was a further 0.05 to 0.36 eV uphill (2% to 13% of the error). In rev-vdW-DF2, 93 differences between them of over 0.3 eV (5.1 on average) were 15% off, and 95% had the right sign. So rev-vdW-DF2 missed our pass mark (0.5 eV and 15%). For 3 that burn two precursors' ligands, the mean absolute error was 5.53 eV (8.9% of the mean size) in rev-vdW-DF2, 4.46 (7.1%) in r²SCAN+rVV10, 5.67 (9.1%) in optB88-vdW and 4.88 (7.8%) in RPBE. So rev-vdW-DF2 missed our pass mark (the same).", "Against 15 barriers of small molecules on Ru, Rh, Ir and NiAl, derived from measurements (three are those of functionals that match molecular beams, one of them RPBE), the mean absolute error was 0.41 eV (46% of the mean size) in rev-vdW-DF2, 0.50 (55%) in r²SCAN+rVV10, 0.35 (39%) in optB88-vdW and 0.16 (18%) in RPBE. On average rev-vdW-DF2 put the 7 from the gas 0.56 eV (77%) too low, the 5 splittings on the surface 0.29 eV (31%) too low and the 3 recombinations 0.28 eV (22%) too high. In rev-vdW-DF2, 29 differences between them of over 0.2 eV (0.87 on average) were 58% off, and 86% had the right sign. So rev-vdW-DF2 missed our pass mark (0.2 eV and 25%, with differences under 50% off and 85% right in sign). RPBE met it. Trends between faces are barely tested. No measured case had a halogen, a precursor or a large ligand, or was on Mo or a silicide.", "Against 9 binding energies of H, O and small molecules on Ru, Rh and Ir, derived from measurements, the mean absolute error was 0.33 eV (29% of the mean size) in rev-vdW-DF2, 0.49 (43%) in r²SCAN+rVV10, 0.33 (29%) in optB88-vdW and 0.29 (25%) in RPBE. In rev-vdW-DF2, all of them were too strong. RPBE's error is mostly that of NH₃ and two alkanes, which it binds too weakly or not at all. In rev-vdW-DF2, 7 differences between them of over 0.2 eV (0.61 on average) were 25% off, and 100% had the right sign. So rev-vdW-DF2 missed our pass mark (0.2 eV and 25%, with differences under 50% off and 85% right in sign). Trends between faces are barely tested. No measured case had a halogen, a precursor or a large ligand, or was on Mo or a compound."], "this_network": {"fragments": 26, "steps": {"with a saddle": 26, "with an estimated top": 7, "dropped, since a fragment of theirs falls apart by itself": 2}, "layers": 6}, "how_steps_are_given": "Each functional's list is the reaction energy and the barrier (electronic, in eV), and log10 of the rate constant per second at 200, 300 and 400 °C. All are for the bare face, and count from reactants that lie apart, so crowding changes them. A rate is the constant times each reactant's coverage, and a landing's is for one site at its dose's pressure. The bonds and the prefactor are rev-vdW-DF2's, and the prefactor goes with the electronic barrier at 300 °C. The lists of fastest steps rank only scissions, chosen transfers and desorption, and not additions or most other reverse steps, which may be faster.", "cycle": {"simulation": "rev-vdW-DF2's at 350 °C", "outcome": "self-limited growth", "its last cycle's balance for each W atom, to two figures, without traces but with side reactions, which an endless supply of gas can make huge": "14 WCl5(g) + 8.2 SiH4(g) → W(s) + 13 WCl4(g) + 0.6 SiCl4(g) + 0.43 SiHCl3(g) + 7.1 SiCl2(g) + 0.1 Cl2(g) + 16 H2(g)", "doubt": "For its gases to leave at 350 °C, the model's crowding has to weaken their binding: WCl4's by at least 3.0 eV. On a real face they may stay, or react in another way.", "route": "One closed route along that cycle's net flows, for one unit of W. Others run beside it, so its net reaction needn't be the balance.", "net": {"reaction": "WCl5(g) + 5/2 SiH4(g) → W(s) + 5/2 SiCl2(g) + 5 H2(g)", "electronic energy, and free energy at 200, 300 and 400 °C with each gas at 1 bar, in eV": {"rev-vdW-DF2": [0.21, -2.49, -3.0, -3.51], "r²SCAN+rVV10": [0.97, -1.73, -2.23, -2.74], "optB88-vdW": [0.44, -2.26, -2.76, -3.27], "RPBE": [0.33, -2.37, -2.88, -3.39]}, "agreement": "The functionals agree on the sign at 300 °C, where they differ by up to 0.77 eV, or 28% of its mean size.", "by_other_methods": {"about": "Enthalpy at 298 K, partly from measurement. The gases and the solid's free atoms are in each method, in Gaussians, with rev-vdW-DF2's vibrations. The atoms condense by their elements' measured enthalpies of sublimation (CRC Handbook, 2000), and a compound forms from its elements in rev-vdW-DF2. It has no spin–orbit coupling, whose lowering of a heavy atom would put deposition further downhill. No rate or simulation uses it. Against the tabulated enthalpies of 12 reductions of gaseous halides and oxides by H₂, the mean absolute error was 0.46 eV (20% of the mean size) in ωB97M-V, 0.55 (23%) in ωB97M(2) and 0.35 (15%) in CCSD(T). So ωB97M-V missed our pass mark (0.5 eV and 15%). On the 26 reactions by which the slabs' methods were checked, the mean absolute error was 0.72 eV (21% of the mean size) in ωB97M-V, 0.85 (25%) in ωB97M(2) and 0.32 (9.4%) in CCSD(T). On the 3 that burn ligands, the mean absolute error was 1.68 eV (2.7% of the mean size) in ωB97M-V, 1.68 (2.7%) in ωB97M(2) and 0.32 (2.1%) in CCSD(T) (on the 1 that gave a value). No scored case had Rh or Ir.", "enthalpy_at_25_°C_eV": {"CCSD(T)": -0.19, "ωB97M-V": -0.64, "ωB97M(2)": 0.17}}}, "doses": [{"dose": "WCl5", "sum": "WCl5(g) + 5/2 Si* → W(s) + 5/2 SiCl2(g)", "steps": [{"step": "WCl5(g) → WCl5*", "rev-vdW-DF2": [-5.7, 0.0, 3.6, 3.6, 3.6], "r²SCAN+rVV10": [-6.14, 0.0, 3.6, 3.6, 3.6], "optB88-vdW": [-5.54, 0.0, 3.6, 3.6, 3.6], "RPBE": [-3.6, 0.0, 3.6, 3.6, 3.6]}, {"step": "WCl5* + Si* → WCl4* + SiCl*", "note": "Its top isn't a converged saddle, but is held where a learned potential's was.", "rev-vdW-DF2": [-0.17, 4.9, 6.3, 7.3], "r²SCAN+rVV10": [-0.19, 0.89, 3.5, 5.2, 6.3], "optB88-vdW": [-0.19, 4.9, 6.3, 7.3], "RPBE": [-0.41, 0.88, 3.6, 5.2, 6.4], "log10_prefactor": 13.0}, {"step": "WCl4* → WCl3* + Cl*", "note": "In DFT further bonds parted beyond its top.", "rev-vdW-DF2": [-0.52, 0.02, 12.6, 12.6, 12.6], "r²SCAN+rVV10": [-0.58, 0.0, 12.8, 12.8, 12.8], "optB88-vdW": [-0.53, 0.03, 12.5, 12.5, 12.6], "RPBE": [-0.84, 0.07, 12.1, 12.2, 12.3], "bonds_at_the_saddle": "W–Cl 2.79 Å", "log10_prefactor": 12.8}, {"step": "WCl3* → WCl2* + Cl*", "rev-vdW-DF2": [-0.89, 0.41, 8.5, 9.3, 9.8], "r²SCAN+rVV10": [-1.0, 0.43, 8.3, 9.1, 9.6], "optB88-vdW": [-0.84, 0.41, 8.5, 9.3, 9.8], "RPBE": [-0.68, 0.56, 6.9, 7.9, 8.6], "bonds_at_the_saddle": "W–Cl 2.46 Å", "log10_prefactor": 12.8}, {"step": "WCl2* → WCl* + Cl*", "rev-vdW-DF2": [0.08, 0.74, 5.3, 6.7, 7.7], "r²SCAN+rVV10": [-0.05, 0.8, 4.7, 6.2, 7.3], "optB88-vdW": [0.09, 0.75, 5.3, 6.7, 7.7], "RPBE": [-0.1, 0.79, 4.8, 6.3, 7.3], "bonds_at_the_saddle": "W–Cl 3.09 Å", "log10_prefactor": 13.2}, {"step": "WCl* → W* + Cl*", "rev-vdW-DF2": [-0.03, 0.47, 7.5, 8.4, 9.0], "r²SCAN+rVV10": [-0.03, 0.55, 6.6, 7.6, 8.3], "optB88-vdW": [0.03, 0.49, 7.3, 8.2, 8.8], "RPBE": [0.32, 0.77, 4.3, 5.7, 6.7], "bonds_at_the_saddle": "W–Cl 2.92 Å", "log10_prefactor": 12.5}, {"step": "Cl* + Si* → SiCl*", "times": "3/2", "rev-vdW-DF2": [0.7, 1.1, 1.1, 3.1, 4.5], "r²SCAN+rVV10": [0.77, 1.23, -0.3, 2.0, 3.6], "optB88-vdW": [0.65, 1.06, 1.5, 3.5, 4.9], "RPBE": [0.33, 0.88, 3.4, 5.0, 6.2], "bonds_at_the_saddle": "Si–Cl 2.17 Å", "log10_prefactor": 12.8}, {"step": "SiCl* + Cl* → SiCl2*", "times": "5/2", "note": "In DFT further bonds parted beyond its top.", "rev-vdW-DF2": [1.28, 1.32, -1.1, 1.4, 3.1], "r²SCAN+rVV10": [1.49, 1.56, -3.7, -0.8, 1.3], "optB88-vdW": [1.26, 1.3, -0.9, 1.5, 3.2], "RPBE": [1.43, 1.51, -3.1, -0.3, 1.7], "bonds_at_the_saddle": "Si–Cl 2.55 Å", "log10_prefactor": 13.0}, {"step": "SiCl2* → SiCl2(g)", "times": "5/2", "rev-vdW-DF2": [3.08, 3.08, -14.9, -9.4, -5.5], "r²SCAN+rVV10": [3.59, 3.59, -20.3, -13.9, -9.3], "optB88-vdW": [2.96, 2.96, -13.6, -8.3, -4.6], "RPBE": [2.14, 2.14, -4.9, -1.1, 1.5], "log10_prefactor": 17.7}, {"step": "W* → W(s)", "reaction_energy_eV": {"rev-vdW-DF2": -1.3, "r²SCAN+rVV10": -1.36, "optB88-vdW": -1.22, "RPBE": -1.2}}]}, {"dose": "SiH4", "sum": "5/2 SiH4(g) → 5 H2(g) + 5/2 Si*", "steps": [{"step": "SiH4(g) → SiH4*", "times": "5/2", "rev-vdW-DF2": [-2.69, 0.0, 5.2, 5.1, 5.1], "r²SCAN+rVV10": [-3.17, 0.0, 5.2, 5.1, 5.1], "optB88-vdW": [-2.46, 0.0, 5.2, 5.1, 5.1], "RPBE": [-2.1, 0.0, 5.2, 5.1, 5.1]}, {"step": "SiH4* → SiH3* + H*, with no saddle by assumption", "times": "5/2", "note": "Many starts of SiH4* fell apart as they relaxed on the learned potential PET-MAD, so the simulation lets it split and rejoin with no saddle, beside any path that has one. DFT didn't test that.", "reaction_energy_eV": {"rev-vdW-DF2": -0.36, "r²SCAN+rVV10": -0.41, "optB88-vdW": -0.35, "RPBE": -0.36}}, {"step": "SiH3* → SiH2* + H*", "times": "5/2", "rev-vdW-DF2": [-0.38, 0.05, 13.0, 13.1, 13.1], "r²SCAN+rVV10": [-0.47, 0.05, 13.0, 13.1, 13.1], "optB88-vdW": [-0.35, 0.05, 13.0, 13.1, 13.1], "RPBE": [-0.39, 0.04, 13.0, 13.1, 13.1], "bonds_at_the_saddle": "Si–H 2.19 Å", "log10_prefactor": 13.5}, {"step": "SiH2* → SiH* + H*", "times": "5/2", "rev-vdW-DF2": [-0.44, 0.03, 12.8, 12.8, 12.8], "r²SCAN+rVV10": [-0.52, 0.03, 12.8, 12.8, 12.8], "optB88-vdW": [-0.43, 0.04, 12.7, 12.7, 12.7], "RPBE": [-0.44, 0.03, 12.7, 12.7, 12.8], "bonds_at_the_saddle": "Si–H 1.99 Å", "log10_prefactor": 13.0}, {"step": "SiH* → Si* + H*", "times": "5/2", "rev-vdW-DF2": [-0.34, 0.31, 10.2, 10.7, 11.1], "r²SCAN+rVV10": [-0.41, 0.36, 9.7, 10.3, 10.7], "optB88-vdW": [-0.3, 0.35, 9.8, 10.4, 10.8], "RPBE": [-0.27, 0.38, 9.4, 10.1, 10.5], "bonds_at_the_saddle": "Si–H 1.75 Å", "log10_prefactor": 13.4}, {"step": "2 H* → H2*", "times": "5", "rev-vdW-DF2": [1.03, 1.07, 2.5, 4.6, 6.0], "r²SCAN+rVV10": [1.21, 1.23, 0.6, 3.0, 4.8], "optB88-vdW": [1.0, 1.05, 2.8, 4.7, 6.1], "RPBE": [1.01, 1.06, 2.7, 4.7, 6.1], "bonds_at_the_saddle": "H–H 1.05 Å", "log10_prefactor": 14.0}, {"step": "H2* → H2(g)", "times": "5", "rev-vdW-DF2": [0.43, 0.43, 10.3, 11.0, 11.5], "r²SCAN+rVV10": [0.58, 0.58, 8.8, 9.7, 10.4], "optB88-vdW": [0.37, 0.37, 11.0, 11.5, 11.9], "RPBE": [0.25, 0.25, 12.2, 12.6, 12.8], "log10_prefactor": 14.8}]}]}, "competing_reactions": {"fastest_steps_of_each_reactant_and_ligand": {"WCl5*": [{"step": "WCl5* → WCl4* + Cl*, with no saddle by assumption", "note": "Many starts of WCl5* fell apart as they relaxed on the learned potential PET-MAD, so the simulation lets it split and rejoin with no saddle, beside any path that has one. DFT didn't test that.", "reaction_energy_eV": {"rev-vdW-DF2": -0.87, "r²SCAN+rVV10": -0.96, "optB88-vdW": -0.84, "RPBE": -0.74}}, {"step": "WCl5* → WCl4* + Cl*", "rev-vdW-DF2": [-0.87, 0.1, 11.7, 11.9, 12.0], "r²SCAN+rVV10": [-0.96, 0.07, 12.1, 12.2, 12.3], "optB88-vdW": [-0.84, 0.11, 11.6, 11.8, 12.0], "RPBE": [-0.74, 0.13, 11.4, 11.6, 11.8], "bonds_at_the_saddle": "W–Cl 2.78 Å", "log10_prefactor": 12.8}, {"step": "WCl5* + Si* → WCl4* + SiCl*", "values": "as above"}, {"step": "WCl5* → WCl5(g)", "rev-vdW-DF2": [5.7, 5.7, -41.7, -31.3, -24.0], "r²SCAN+rVV10": [6.14, 6.14, -46.4, -35.2, -27.3], "optB88-vdW": [5.54, 5.54, -40.0, -29.9, -22.8], "RPBE": [3.6, 3.6, -19.3, -12.8, -8.3], "log10_prefactor": 18.8}], "SiH4*": [{"step": "SiH4* → SiH3* + H*", "rev-vdW-DF2": [-0.36, 0.02, 12.9, 12.9, 12.9], "r²SCAN+rVV10": [-0.41, 0.02, 12.8, 12.9, 12.9], "optB88-vdW": [-0.35, 0.02, 12.8, 12.9, 12.9], "RPBE": [-0.36, 0.03, 12.8, 12.8, 12.8], "bonds_at_the_saddle": "Si–H 1.94 Å", "log10_prefactor": 13.1}, {"step": "SiH4* + Cl* → SiH3* + HCl*", "note": "Its top isn't a converged saddle, but is held where a learned potential's was.", "rev-vdW-DF2": [2.01, 2.12, -8.4, -4.4, -1.6], "r²SCAN+rVV10": [2.23, 2.32, -10.6, -6.2, -3.1], "optB88-vdW": [1.97, 2.08, -8.0, -4.1, -1.3], "RPBE": [1.82, 1.99, -7.0, -3.2, -0.6], "log10_prefactor": 14.2}, {"step": "SiH4* → SiH4(g)", "rev-vdW-DF2": [2.69, 2.69, -12.5, -7.5, -4.1], "r²SCAN+rVV10": [3.17, 3.17, -17.6, -11.8, -7.7], "optB88-vdW": [2.46, 2.46, -10.0, -5.5, -2.3], "RPBE": [2.1, 2.1, -6.2, -2.3, 0.3], "log10_prefactor": 16.1}]}, "the_precursor_alone": {"about": "One dose and purge of the precursor on the clean face at 400 °C, in rev-vdW-DF2's simulation.", "gases_given_off_less_taken_up_per_nm2": {"WCl5(g)": -5.9, "WCl4(g)": 4.0, "Cl2(g)": 1.4}, "left_on_each_nm2": {"Cl*": 10}, "doubt": "For its gases to leave at 400 °C, the model's crowding has to weaken their binding: WCl4's by at least 2.8 eV and Cl2's by at least 3.4 eV. On a real face they may stay, or react in another way.", "one_of_its_routes": "WCl5(g) → WCl4(g) + Cl*", "steps": [{"step": "WCl5(g) → WCl5*", "values": "as above"}, {"step": "WCl5* → WCl4* + Cl*, with no saddle by assumption", "values": "as above"}, {"step": "WCl4* → WCl4(g)", "rev-vdW-DF2": [5.45, 5.45, -38.6, -28.6, -21.7], "r²SCAN+rVV10": [5.6, 5.6, -40.1, -29.9, -22.8], "optB88-vdW": [5.3, 5.3, -36.9, -27.3, -20.5], "RPBE": [3.36, 3.36, -16.3, -10.2, -6.0], "log10_prefactor": 19.3}]}, "by_thermodynamics": {"about": "Each reactant's most favourable overall reaction by itself or with the film, whatever its rate, among the calculated solids and this network's gases, by rev-vdW-DF2's free energy at 300 °C.", "WCl5": "none", "SiH4": {"reaction": "1/2 W(s) + SiH4(g) → 1/2 WSi2(s) + 2 H2(g)", "electronic energy, and free energy at 200, 300 and 400 °C with each gas at 1 bar, in eV": {"rev-vdW-DF2": [-0.68, -1.17, -1.27, -1.36], "r²SCAN+rVV10": [-0.68, -1.17, -1.26, -1.36], "optB88-vdW": [-0.47, -0.96, -1.05, -1.15], "RPBE": [-0.46, -0.96, -1.05, -1.15]}, "agreement": "The functionals agree on the sign at 300 °C, where they differ by up to 0.22 eV, or 19% of its mean size."}}, "decomposition_in_the_gas": {"method": "Single points in Gaussian bases in our DFT code, on PBE0-D3(BJ) structures, for the single steps that a search with the learned potential OrbMol-v2 found likeliest. Saddles have transition-state theory's rates, and bonds that break without one a ceiling, from rejoining at every collision. The rates are for 10 Pa of the vapour in 100 Pa of N2, and are forward ones alone, so less is lost where the products rejoin. Surfaces, chains and routes of several steps aren't counted, and can be far faster. Against 5 measured rates of silanes' and aluminium alkyls' eliminations at high pressure, the rates were off by a mean factor of 18.1 in ωB97M-V, 19.8 in PBE0-D3(BJ) and 86.0 in r²SCAN-D4. As free-energy barriers, in ωB97M-V, 8 differences between them of over 0.2 eV (0.68 on average) were 29% off, and 100% had the right sign. So ωB97M-V missed our pass mark (tenfold, with differences under 50% off and 85% right in sign). No transition metal's rate was checked, nor the slowing at low pressure. These rates aren't in the simulation.", "WCl5": {"fastest_at_400_°C": "WCl5 → WCl4 + Cl", "log10 of a ceiling on the calculated channels' forward rate per second at 200, 300 and 400 °C": {"ωB97M-V": [-11.3, -6.5, -3.4], "PBE0-D3(BJ)": [-12.7, -7.7, -4.2], "r²SCAN-D4": [-14.1, -8.8, -5.2], "ωB97M(2)": [-12.9, -7.8, -4.4], "CCSD(T)": [-11.7, -6.9, -3.6]}}, "SiH4": {"fastest_at_400_°C": "SiH4 → SiH2 + H2", "doubts": ["This molecule is one of the check's. At 837 °C and high pressure, ωB97M-V's rate for single molecules is 7.4 times too slow."], "log10 of the calculated channels' forward rate per second at 200, 300 and 400 °C": {"ωB97M-V": [-13.9, -9.4, -6.3], "PBE0-D3(BJ)": [-14.8, -10.2, -6.9], "r²SCAN-D4": [-15.2, -10.5, -7.2], "ωB97M(2)": [-14.9, -10.2, -7.0], "CCSD(T)": [-14.4, -9.8, -6.7]}}}}, "simulated_growth": {"about": "Simulated every 25 °C. Growth is the metal's atoms a nm² in the last cycle, and counts from 0.15. It's unlimited, as in chemical vapour deposition, if it's over 30 or if a dose of the precursor by itself still deposits over a quarter as much after 200 to 1,900 s of it, on the shared steps, which lack any traps or routes that this cycle's add. That deposit may then still be changing, by tenfold or more. What one reactant deposits otherwise is named at about that share, and etching is a net loss of the metal. Such rates assume an endless supply of gas. Self-limited growth needn't be saturated, since the cycle may clear the residues that stop a reactant by itself. A window is where growth is self-limited, the metal's share of the deposit is within 9 at.% of the film's, the precursor doesn't go on depositing with its residues, and no foreign solid is named. One is named only if it's favoured at the end of every dose (in unlimited growth, of the precursor's), among the elements and the incomplete set of compounds, nearly all binary, that were calculated. The face also has to hold over one atom a nm² of each of its foreign elements, even if only in whole ligands, so a solid may be favoured within a window too. Of several, the one that gains most for each of its atoms is named, though another may be more stable. Where the cycles swing, and no solid passes that test in all of them, one that passes it in over half of them is named. All four functionals put every checked deposition from a halide, a carbonyl or RuO4 too far uphill, by about half of its enthalpy's mean size, so a lack of growth, or etching, may be false even where they agree.", "doubt": "WCl4 leaves as fast as its vapour pressure in the model allows at 125 to 175 °C in rev-vdW-DF2; 75 °C in r²SCAN+rVV10; 150 to 225 °C in optB88-vdW. That rate is an upper bound, and the pressure can be several powers of ten off, so any etching, onset or end of growth there is unsure. Up to 400 °C the film is etched as WCl4 in only some functionals (400 °C in RPBE), so that may be their error. Whether rev-vdW-DF2 has a window rests on which adsorbates are assumed to crowd each other.", "rev-vdW-DF2": {"outcomes": {"50 to 100 °C": "no growth of W, with solid WSi2 favoured", "125 to 150 °C": "self-limited growth, with solid WSi2 favoured", "175 °C": "self-limited growth", "200 to 275 °C": "no growth of W", "300 to 650 °C": "self-limited growth"}, "°C": [100, 150, 200, 250, 300, 350, 400], "W in a cycle": [0.06, 2.8, 0.021, 0.022, 0.41, 2.3, 4.4], "W from the precursor alone": [0, 0, 0, 0, 0, 0, 0], "at_100_°C_where_the_cycles_give_no_growth": {"left_on_each_nm2": {"Si*": 12, "H*": 11, "SiCl*": 3.3, "WCl5*": 3.2}, "most_limiting_step": "SiCl* + Cl* → SiCl2*, in the dose and purge of WCl5. Its barrier on the bare face is 1.32 eV. Made ten times faster both ways, it raises the growth a few cycles later from 0.06 to 0.17, the most of 11 tried that pile up no residue. Over the last 20 of 200 more cycles the mean growth is 0.17 with that haste, and 0.06 without."}}, "r²SCAN+rVV10": {"outcomes": {"50 to 100 °C": "no growth of W, with solid WSi2 favoured", "125 to 375 °C": "no growth of W", "400 to 650 °C": "self-limited growth"}, "°C": [100, 150, 200, 250, 300, 350, 400], "W in a cycle": [0, 0, 0, 0, 0.0076, 0.056, 0.2], "W from the precursor alone": [0, 0, 0, 0, 0, 0, 0], "where_the_layer_swings_from_cycle_to_cycle_so_that_the_last_ones'_mean_is_given": "125 °C", "at_375_°C_where_the_cycles_give_no_growth": {"left_on_each_nm2": {"Si*": 17, "Cl*": 8.7}, "most_limiting_step": "SiCl* + Cl* → SiCl2*, in the dose and purge of SiH4. Its barrier on the bare face is 1.56 eV. Made ten times faster both ways, it raises the growth a few cycles later from 0.1 to 0.3, the most of 24 tried that pile up no residue. Over the last 20 of 200 more cycles the mean growth is 0.3 with that haste, and 0.1 without."}}, "optB88-vdW": {"outcomes": {"50 to 100 °C": "no growth of W, with solid Si favoured", "125 °C": "self-limited growth, with solid WSi2 favoured", "150 °C": "self-limited growth, with solid Si favoured", "175 to 650 °C": "self-limited growth"}, "°C": [100, 150, 200, 250, 300, 350, 400], "W in a cycle": [0.12, 4.1, 4.2, 2.4, 1.9, 3.1, 5.0], "W from the precursor alone": [0.0057, 0.015, 0, 0, 0, 0, 0], "at_100_°C_where_the_cycles_give_no_growth": {"left_on_each_nm2": {"H*": 10, "SiCl*": 8.2, "Si*": 3.8, "WCl5*": 3.0}, "most_limiting_step": "SiCl* + Cl* → SiCl2*, in the dose and purge of SiH4. Its barrier on the bare face is 1.30 eV. Made ten times faster both ways, it raises the growth a few cycles later from 0.12 to 0.48, the most of 13 tried that pile up no residue. Over the last 20 of 200 more cycles the mean growth is 0.48 with that haste, and 0.12 without."}}, "RPBE": {"outcomes": {"50 to 75 °C": "no growth of W, with solid WSi2 favoured", "100 to 325 °C": "no growth of W", "350 to 375 °C": "self-limited growth", "400 to 425 °C": "etching", "450 °C": "self-limited growth", "475 to 650 °C": "etching"}, "°C": [100, 150, 200, 250, 300, 350, 400], "W in a cycle": [0, 0, 0, 0, 0.039, 0.21, -0.47], "W from the precursor alone": [0, 0, 0, 0, 0, -0.014, -0.4], "at_325_°C_where_the_cycles_give_no_growth": {"left_on_each_nm2": {"Si*": 17, "Cl*": 5.3}, "most_limiting_step": "WCl* → W* + Cl*, in the dose and purge of WCl5. Its barrier on the bare face is 0.77 eV. Made ten times faster both ways, it raises the growth a few cycles later from 0.098 to 0.41, the most of 21 tried that pile up no residue. Over the last 20 of 200 more cycles the mean growth is 0.41 with that haste, and 0.098 without. It makes a bare adatom, which real growth may not need."}}, "rev-vdW-DF2, if every adsorbate crowds every other": {"50 to 650 °C": "no growth of W, with solid WSi2 favoured"}, "rev-vdW-DF2, if a metal atom can join or leave the film with one halogen, as at a kink": {"50 to 100 °C": "no growth of W, with solid WSi2 favoured", "125 to 150 °C": "self-limited growth, with solid WSi2 favoured", "175 °C": "self-limited growth", "200 to 225 °C": "no growth of W", "250 to 650 °C": "self-limited growth"}}, "one_simulated_cycle": {"about": "Cycle 3 of rev-vdW-DF2's simulation at 350 °C, on each nm². Only the largest amounts are given.", "doses": [{"dose": "WCl5", "gases_given_off_less_taken_up": {"WCl5(g)": -33, "WCl4(g)": 31, "SiCl2(g)": 12, "SiCl4(g)": 1.4, "Cl2(g)": 0.24}, "left_after_its_purge": {"Cl*": 10, "SiCl3*": 3.4}}, {"dose": "SiH4", "gases_given_off_less_taken_up": {"H2(g)": 38, "SiH4(g)": -19, "SiCl2(g)": 4.8, "SiHCl3(g)": 1.0, "SiH3Cl(g)": 0.076}, "left_after_its_purge": {"Si*": 17, "Cl*": 8.0}}]}, "simulated_window_up_to_400_°C": {"rev-vdW-DF2": "175 and 300 to 400 °C", "r²SCAN+rVV10": "400 °C", "optB88-vdW": "175 to 400 °C", "RPBE": "350 to 375 °C", "agreement": "All have one, but no temperature is in all of them.", "rev-vdW-DF2, if every adsorbate crowds every other": "none", "rev-vdW-DF2, if a metal atom can join or leave the film with one halogen, as at a kink": "175 and 250 to 400 °C", "caveat": "Within rev-vdW-DF2's window, a long dose of the precursor by itself favours solid WCl3. It might go on decomposing on that solid, which the model can't show, so a real window may end far lower.", "solids_within_a_cycle": "At 350 °C rev-vdW-DF2 favours solid WCl3 after WCl5, by 0.10 eV an atom; and WSi2 after SiH4, by 0.71 eV an atom. The model keeps such atoms on top, for another dose to remove, so a real film may be less pure, or that solid.", "self-limited growth, without the window's other conditions": {"rev-vdW-DF2": "125 to 175 and 300 to 400 °C", "r²SCAN+rVV10": "400 °C", "optB88-vdW": "125 to 400 °C", "RPBE": "350 to 375 °C"}}}